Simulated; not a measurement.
{"material": "Fd-3m LaRu₂(111) on P4/mmm NbIr(110)", "family": "joints between two conductors", "design": {"substrate": "NbIr", "film": "LaRu2", "fit": 1}, "method": "One abrupt interface between two stoichiometric slabs in vacuum, at 0 K, with the film strained to the substrate. Each crystal was relaxed beforehand in r²SCAN+rVV10 in VASP. The learned potential PET-MAD ranked its faces and endings, and with D3 chose the arrangement, and but for a ferromagnet set the film's thinning and inner displacements and each slab's far face, which DFT holds as they are. r²SCAN+rVV10 in our DFT code (PAW, 480 eV, dipole correction) relaxed up to 6 Å on each side of the interface, and the same atoms of each slab alone, for up to three pairs of endings. The values are those of the pair with the highest work of separation less what its two cuts cost in the potential.", "check_against_measurements": {"summary": "The works were compared with published values for 30 pairs. The 6 pairs of solid elements, whose values rest on estimated surface energies, were 0.27 J/m² off (root mean square), but the 24 of a metal on a carbide, nitride or boride, mostly measured as liquid drops and then raised by 28% (the median by which the solid metals' calculated surface energies exceed their liquids' measured surface tensions), were 1.3 J/m² too high on average, and their differences hardly beat predicting none (1.15 against 1.26 J/m²). The work functions of 41 faces, nearly all of elements, were 0.31 eV off, and 0.11 eV too low on average. Works between other compounds, and the distance, are unchecked. About a fifth of the library was added after this comparison: most of its magnets, ordered alloys and semimetals, every crystal of over 24 atoms, and those with Pr, Nd or a noble gas.", "properties": {"work of separation": {"bar": "missed, with an error in a change of 1.18 J/m², against a bar of 0.45 and 1.44 for predicting no change", "least_change_taken_as_resolved": "1.45 J/m²"}, "contact potential": {"bar": "missed, with an error in a change of 0.41 eV, against a bar of 0.30 and 0.82 for predicting no change", "least_change_taken_as_resolved": "0.45 eV"}}}, "warnings": ["Nothing tests whether the two crystals would react, or whether this interface could be grown. Other faces, endings or oxygen contents can give very different values."], "caution": "Some of these results are doubtful; see the notes after them.", "substrate": {"formula": "NbIr", "space_group": "P4/mmm", "lattice_lengths_A": [2.853, 2.853, 3.857], "face": "(110)", "cells_in_the_ending": 1, "outer_planes_before_relaxing": "NbIr, NbIr at 2.0 Å", "bare_work_function_eV": 4.55}, "film": {"formula": "LaRu2", "space_group": "Fd-3m", "lattice_lengths_A": [7.657, 7.657, 7.657], "face": "(111)", "cells_in_the_ending": 1, "outer_planes_before_relaxing": "Ru, La at 0.6 Å, Ru₃ at 2.2 Å", "bare_work_function_eV": 2.85}, "fit": "3 cells of LaRu₂(111) on 5 of NbIr(110), with [10-1] along [1-11], in 77.8 Å² and 114 atoms; the film is strained by +4.1% and −1.9% in the plane and −1.1% along its normal", "values": {"work_of_separation_J_per_m2": 3.49, "shortest_distance_across_A": 2.45, "contact_potential_eV": -1.7}, "standard_errors": {}, "definitions": {"work_of_separation_J_per_m2": "The energy to part the interface into two relaxed slabs, with the film still strained.", "shortest_distance_across_A": "The shortest distance between an atom of the substrate and one of the film.", "contact_potential_eV": "The film's work function less the substrate's, on the bare faces that join."}, "search": ["the learned potential PET-MAD, with D3's dispersion, relaxed 32 placings of 2 pairs of endings, and has a work of separation of 3.68 J/m² for this one", "NbIr ends, before relaxing and in one cell of its face, in NbIr, NbIr at 2.0 Å", "LaRu₂ ends, before relaxing and in one cell of its face, in Ru, La at 0.6 Å, Ru₃ at 2.2 Å"], "other_endings": ["in the same DFT with LaRu₂ ending in La, Ru₃ at 1.7 Å, which ranks 0.50 J/m² behind: contact potential −2.42 eV and work of separation 2.98 J/m²"], "bonding": "shortest distance across 2.45 Å (Ru–Nb, the film's atom first); contacts within 1.17 times their covalent radii and 0.7 Å of both atoms' shortest: Ru–Nb 12.9 per nm² at 2.45–3.31 Å, Ru–Ir 7.7 per nm² at 2.56–2.99 Å, La–Ir 6.4 per nm² at 2.96–3.17 Å, La–Nb 2.6 per nm² at 3.06–3.38 Å", "structure": {"cell_A": [[3.857, 4.035, 0.0], [-11.571, 8.069, 0.0], [0.0, 0.0, 38.4]], "symbols": "Nb Ir Nb Ir Nb Ir Nb Ir Nb Ir Nb Ir Nb Ir Nb Ir Nb Ir Nb Ir Nb Ir Nb Ir Nb Ir Nb Ir Nb Ir Nb Ir Nb Ir Nb Ir Nb Ir Nb Ir Nb Ir Nb Ir Nb Ir Nb Ir Nb Ir Nb Ir Nb Ir Nb Ir Nb Ir Nb Ir La Ru Ru Ru La Ru La Ru Ru Ru La Ru La Ru Ru Ru La Ru La Ru Ru Ru La Ru La Ru Ru Ru La Ru La Ru Ru Ru La Ru La Ru Ru Ru La Ru La Ru Ru Ru La Ru La Ru Ru Ru La Ru", "substrate_atoms": 60, "positions_from_the_learned_potential_A": [[-7.71, 10.09, 6.99], [-5.78, 8.07, 7.09], [-7.71, 8.07, 9.04], [-5.79, 10.09, 9.02], [-7.72, 10.09, 11.06], [-5.79, 8.07, 11.07], [-7.75, 8.05, 13.05], [-5.81, 10.08, 13.06], [-7.77, 10.02, 15.11], [-5.89, 8.04, 14.96], [-7.83, 7.83, 17.09], [-5.4, 9.48, 17.13], [-3.85, 6.06, 6.99], [-1.93, 4.04, 7.09], [-3.86, 4.04, 9.04], [-1.93, 6.05, 9.02], [-3.86, 6.06, 11.06], [-1.93, 4.04, 11.07], [-3.86, 4.04, 13.08], [-1.91, 6.08, 13.08], [-3.76, 6.32, 15.08], [-1.98, 4.11, 15.05], [-3.7, 4.21, 17.17], [-2.11, 6.4, 17.13], [-7.71, 6.06, 6.99], [-5.78, 4.04, 7.09], [-3.86, 8.07, 9.04], [-5.79, 6.05, 9.02], [-7.72, 6.06, 11.06], [-1.93, 8.07, 11.07], [-3.83, 8.14, 13.04], [-5.74, 6.06, 13.05], [-7.64, 5.86, 15.13], [-5.6, 4.22, 15.19], [-3.03, 8.79, 18.27], [-5.39, 6.54, 17.14], [0.0, 2.02, 6.99], [-9.64, 8.07, 7.09], [0.0, 0.0, 9.04], [1.93, 2.02, 9.02], [-0.0, 2.02, 11.06], [-9.65, 8.07, 11.07], [3.81, 3.99, 13.1], [1.86, 1.98, 13.14], [-0.02, 1.85, 15.26], [-9.65, 7.89, 15.1], [-7.22, 11.46, 17.44], [-9.67, 9.83, 17.09], [0.0, 6.06, 6.99], [1.93, 4.04, 7.09], [0.0, 4.04, 9.04], [-1.93, 2.02, 9.02], [-0.0, 6.06, 11.06], [1.93, 4.04, 11.07], [0.04, 4.02, 13.14], [-1.9, 2.01, 13.13], [-0.01, 6.09, 15.12], [1.86, 3.96, 15.27], [-0.3, 4.18, 17.06], [-2.0, 2.14, 17.08], [-7.5, 9.97, 31.41], [-5.27, 9.5, 29.95], [-7.41, 7.42, 29.91], [-9.94, 8.26, 29.86], [-7.96, 10.11, 28.19], [-5.84, 7.86, 27.74], [-8.85, 6.99, 27.13], [-6.35, 6.38, 25.53], [-4.5, 8.36, 25.54], [-7.06, 9.13, 25.48], [-8.93, 7.06, 23.84], [-8.06, 10.25, 23.38], [-6.01, 8.01, 22.81], [-8.8, 8.97, 21.23], [-6.89, 11.01, 21.23], [-7.99, 6.14, 20.98], [-6.18, 8.4, 19.7], [-9.24, 7.55, 19.14], [-6.21, 4.59, 31.41], [-3.98, 4.12, 29.95], [-2.27, 6.08, 29.91], [-4.79, 6.91, 29.86], [-6.68, 4.73, 28.19], [-0.7, 6.52, 27.74], [-3.7, 5.64, 27.13], [-1.21, 5.03, 25.53], [-3.21, 2.98, 25.54], [-1.92, 7.78, 25.48], [-3.91, 5.73, 23.75], [-6.96, 4.87, 23.29], [-0.99, 6.76, 22.85], [-3.4, 7.55, 20.93], [-5.59, 5.29, 20.89], [-2.77, 4.64, 21.06], [-0.51, 6.41, 19.53], [-3.88, 5.87, 19.18], [-1.07, 3.24, 31.41], [1.16, 2.78, 29.95], [-0.98, 0.7, 29.91], [0.35, 5.57, 29.86], [-1.54, 3.38, 28.19], [0.58, 1.14, 27.74], [1.44, 4.3, 27.13], [-7.63, 11.76, 25.53], [-9.64, 9.71, 25.54], [-0.63, 2.4, 25.48], [1.34, 4.41, 23.94], [-1.75, 3.56, 23.42], [0.43, 1.34, 22.8], [-2.29, 1.99, 21.42], [-0.31, 4.13, 21.39], [2.24, 3.48, 20.77], [-0.04, 1.9, 19.48], [1.92, 3.97, 18.43]], "relaxed_positions_A": [[-7.71, 10.09, 6.99], [-5.78, 8.07, 7.09], [-7.71, 8.07, 9.04], [-5.79, 10.09, 9.02], [-7.72, 10.09, 11.06], [-5.79, 8.07, 11.07], [-7.73, 8.08, 13.08], [-5.76, 10.09, 13.07], [-7.76, 10.08, 15.08], [-5.83, 8.09, 14.96], [-7.85, 7.99, 17.1], [-5.5, 9.7, 17.0], [-3.85, 6.06, 6.99], [-1.93, 4.04, 7.09], [-3.86, 4.04, 9.04], [-1.93, 6.05, 9.02], [-3.86, 6.06, 11.06], [-1.93, 4.04, 11.07], [-3.87, 4.0, 13.08], [-1.93, 6.07, 13.08], [-3.87, 6.16, 15.11], [-1.94, 4.1, 15.03], [-3.72, 4.21, 17.12], [-2.1, 6.41, 17.11], [-7.71, 6.06, 6.99], [-5.78, 4.04, 7.09], [-3.86, 8.07, 9.04], [-5.79, 6.05, 9.02], [-7.72, 6.06, 11.06], [-1.93, 8.07, 11.07], [-3.85, 8.09, 13.07], [-5.76, 6.05, 13.04], [-7.51, 5.93, 15.15], [-5.7, 4.1, 15.13], [-2.84, 8.91, 18.34], [-5.31, 6.84, 17.24], [0.0, 2.02, 6.99], [-9.64, 8.07, 7.09], [0.0, 0.0, 9.04], [1.93, 2.02, 9.02], [-0.0, 2.02, 11.06], [-9.65, 8.07, 11.07], [3.82, 3.98, 13.1], [1.87, 1.98, 13.13], [-0.02, 1.87, 15.22], [-9.63, 7.94, 15.12], [-7.28, 11.66, 17.39], [-9.7, 9.97, 17.08], [0.0, 6.06, 6.99], [1.93, 4.04, 7.09], [0.0, 4.04, 9.04], [-1.93, 2.02, 9.02], [-0.0, 6.06, 11.06], [1.93, 4.04, 11.07], [0.04, 4.05, 13.1], [-1.9, 2.02, 13.1], [0.02, 6.09, 15.12], [1.84, 4.0, 15.19], [-0.32, 4.21, 17.06], [-1.95, 2.11, 17.09], [-7.57, 10.0, 31.41], [-5.34, 9.54, 29.95], [-7.48, 7.45, 29.91], [-10.01, 8.29, 29.86], [-8.03, 10.14, 28.19], [-5.91, 7.9, 27.74], [-8.92, 7.02, 27.13], [-6.42, 6.41, 25.53], [-4.57, 8.39, 25.54], [-7.13, 9.16, 25.48], [-9.01, 7.1, 23.91], [-8.14, 10.3, 23.33], [-6.06, 8.07, 22.82], [-8.79, 8.85, 21.3], [-6.94, 11.08, 21.25], [-7.99, 6.29, 21.03], [-6.13, 8.57, 19.68], [-9.32, 7.75, 19.04], [-6.28, 4.62, 31.41], [-4.05, 4.16, 29.95], [-2.34, 6.11, 29.91], [-4.86, 6.94, 29.86], [-6.75, 4.76, 28.19], [-0.77, 6.55, 27.74], [-3.77, 5.67, 27.13], [-1.28, 5.07, 25.53], [-3.28, 3.01, 25.54], [-1.99, 7.82, 25.48], [-4.0, 5.78, 23.78], [-7.01, 4.9, 23.21], [-1.07, 6.79, 22.82], [-3.48, 7.53, 20.9], [-5.7, 5.36, 20.76], [-2.9, 4.7, 21.05], [-0.43, 6.48, 19.56], [-3.8, 5.91, 19.11], [-1.14, 3.28, 31.41], [1.09, 2.81, 29.95], [-1.05, 0.73, 29.91], [0.28, 5.6, 29.86], [-1.61, 3.41, 28.19], [0.51, 1.17, 27.74], [1.37, 4.33, 27.13], [-7.7, 11.79, 25.53], [-9.71, 9.74, 25.54], [-0.7, 2.44, 25.48], [1.26, 4.45, 23.98], [-1.84, 3.63, 23.46], [0.4, 1.41, 22.86], [-2.27, 2.02, 21.51], [-0.4, 4.22, 21.45], [2.26, 3.57, 20.88], [-0.05, 1.99, 19.59], [1.9, 4.01, 18.54]], "largest_force_eV_per_A": 0.065}, "notes_on_the_results": {"known_limit": "The crystals have begun to react or mix, which the values include, where atoms have lost at least half of their shortest bonds to their own crystal and are bonded to the other: 1 Ru of LaRu₂ (from Ru to Ir). Where a line on other endings gives only their values, their warnings weren't printed. Such an ending may have a field, charge in its bands, next to no gap or rearranged atoms, as about half of those in a test of junctions did.", "warnings": ["The interface has rearranged, moving an atom of Nb in NbIr by 1.8 Å. The work includes that, and another search could end elsewhere."]}, "run_times": ["structure search with the learned potential PET-MAD and D3 (114 atoms): 226 s on 16 vCPUs (AMD EPYC).", "r²SCAN+rVV10 relaxation of a slab in our DFT code, 4 runs (60 to 114 atoms): 120 to 824 s each on 16 vCPUs (AMD EPYC).", "r²SCAN+rVV10 single point of a slab in our DFT code, 3 runs (60 to 114 atoms): 45 to 241 s each on 16 vCPUs (AMD EPYC).", "r²SCAN+rVV10 relaxation of a slab in our DFT code, 2 runs (54 atoms): 346 to 1,159 s each on 16 vCPUs (AMD EPYC).", "r²SCAN+rVV10 single point of a slab in our DFT code, 2 runs (54 atoms): 144 to 163 s each on 16 vCPUs (AMD EPYC)."]}